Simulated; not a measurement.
{"formula": "Co5Ge", "space_group": "Cmmm", "property": "a calculation that gave no result", "of": {"calculation": "the vibrations' shifts with pressure"}, "method": {"name": "the vibrations' shifts with pressure, for the crystal as relaxed in r²SCAN", "program": "dft"}, "notes": ["The remaining notes are on the crystal's structure and ground state.", "r²SCAN puts the magnetic metals Cr, Fe and Co too low in energy beside many of their compounds, so one that has been made can seem unstable, most of all where that element is among its competing phases.", "r²SCAN can give a metal moments that are too large, or that the real one lacks, and can choose the wrong order."], "structure": {"cell": {"a": 3.592, "b": 10.497, "c": 3.604}, "sites": [["Co", "2a", 0, 0, 0], ["Co", "4i", 0, 0.3288, 0], ["Co", "4j", 0, 0.1718, 0.5], ["Ge", "2c", 0.5, 0, 0.5]], "relaxed_in": "r²SCAN", "starting_structure": "a calculated one from the Alexandria database"}, "ground_state": {"method": "r²SCAN", "program": "dft", "energy_above_hull_meV_per_atom": 69, "magnetic_order": "ferromagnetic"}, "notes_on_the_results": {"notes": ["The force constants of the relaxed, squeezed and stretched cells couldn't all be had. The electrons, or their response, did not reach self-consistency."]}, "run_times": {"this_calculation": ["r²SCAN relaxation in a fixed cell, 8 runs (6 atoms, 1,344 k-points, spin-polarised): from 27 s (2 steps) to 30 s (3 steps) on 16 vCPUs, summing to 3.8 min.", "r²SCAN finite-difference Γ-point phonons with their ground state, with its SCF unconverged, 2 runs (6 atoms, 1,344 k-points, spin-polarised): 53 s to 1.9 min each on 16 vCPUs (AMD EPYC).", "Together these used 1.7 vCPU-hours."]}}